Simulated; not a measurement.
{"formula": "Sr2FeNpO6", "space_group": "P2_1/c", "property": "refractive index and optical absorption", "method": {"name": "r²SCAN+U by independent particles, moved to HSE06's gap, without excitons, local fields, phonons or spin–orbit coupling", "program": "dft", "known_error": "We have no test on magnets, and in our tests on 54 other crystals with direct gaps over 1.2 eV, it missed the refractive index measured below the gap by 3% on average."}, "notes": ["In a magnet one shift for all transitions is crude, and those within an ion's own shell, which colour many such crystals, are missing. With Np, spin–orbit coupling could lower the edge by anything from almost nothing to about 1.2 eV, and no value from this spectrum is corrected for that. If p, d or f levels of Np form a band edge, spin–orbit coupling mixes them, which can brighten a weak or forbidden transition, though not one that parity forbids, and can shrink the spread between polarisations. r²SCAN+U misplaces the f levels of Np, so the transitions from or to them are unreliable.", "Spin–orbit coupling, which is left out, splits a partly filled f shell, and may change the gap and this spectrum markedly.", "The onsets share the error of HSE06's gap. We have no test on such magnets, and in our tests on four magnetic dioxides of actinides HSE06 missed the measured gap by 0.3 eV on average.", "Coordinates of k are in the reciprocal axes of the conventional cell.", "The remaining notes are on the crystal's structure and ground state.", "A partly filled 5f shell has several states in r²SCAN, and a calculation can end in one that is up to 0.1 eV per atom above the lowest, with another gap and another ranking of the magnetic orders.", "The ground state's moments on neptunium are the spins alone, without the orbital moments that spin–orbit coupling brings. The real moments on neptunium, and their order, may be quite different, or they may vanish.", "r²SCAN puts the filled 5f levels of neptunium too high and the empty ones too low, so the real gap may be much wider than r²SCAN's, as it was by 1.5 to 2 eV in our tests of three dioxides.", "With spin–orbit coupling a gap in r²SCAN+U is usually too narrow, so it needn't be nearer the real one than the gap without.", "r²SCAN+U can choose the wrong magnetic order, or give one to a crystal that really has none."], "structure": {"cell": {"a": 5.823, "b": 5.872, "c": 9.952, "beta": 125.77}, "sites": [["Sr", "4e", 0.2429, 0.0376, 0.7491], ["Fe", "2a", 0, 0, 0], ["Np", "2d", 0.5, 0, 0.5], ["O", "4e", 0.1813, 0.2045, 0.4616], ["O", "4e", 0.2571, 0.7194, 0.4608], ["O", "4e", 0.3209, 0.0178, 0.2461]], "relaxed_in": "r²SCAN+U (U = 2.5 eV on Fe)", "starting_structure": "a calculated one from the Alexandria database"}, "values": {"refractive_index_at_long_wavelengths": 2.21, "electronic_permittivity": 4.87, "refractive_index_at_589_nm": 2.41, "refractive_index_at_589_nm_by_polarisation": {"nearly perpendicular to the ab plane": 2.29, "at 4° from a": 2.46, "along b": 2.47}, "birefringence_at_long_wavelengths": 0.066, "birefringence_at_589_nm": 0.18, "abbe_number": null, "onset_of_direct_absorption_at_1_per_μm_eV": 2.29, "onset_above_band_gap_eV": 0.58, "onset_of_direct_absorption_at_10_per_μm_eV": 2.52, "direct_absorption_at_589_nm_per_μm": 0, "efficiency_of_an_ideal_solar_cell_0.5_μm_thick_by_direct_absorption_percent": 9.1}, "ground_state": {"method": "r²SCAN+U", "program": "dft", "energy_above_hull_meV_per_atom": 9, "magnetic_order": "ferromagnetic"}, "notes_on_the_results": {"notes": ["Every transition is moved up by 0.96 eV, which makes the least direct gap 2.29 eV, as in HSE06. The band gap in HSE06 is 1.71 eV, and without a phonon or the flip of a spin nothing is absorbed between the two.", "The transition across r²SCAN+U's least direct gap, at a point near k = (0.5, 0.43, 0), is weak: its Kane energy 2|p|²/m is 0.17 eV, as a mean over polarisations. Several states lie at each end, and the Kane energy is summed over those at one end. The first transition at that point whose mean Kane energy is 1 eV or more lies 1.80 eV higher.", "Some polarisation reaches 1 per μm at 2.29 eV, and at 2.47 eV all of them do, a spread of 0.17 eV. The first polarisation lies at 7° from a and the last perpendicular to the ab plane, 85° apart.", "Up to 9 eV, the mean ε₂, smoothed by 0.1 eV, has peaks of 1.7 at 2.5 eV, 4.9 at 4.5 eV, 3.0 at 5.6 eV and 3.4 at 7.2 eV.", "The mean index rises by 0.0358 from 656 to 486 nm, for an Abbe number of 39.3, which doesn't count, since the crystal absorbs at or near those wavelengths.", "Sunlight (AM1.5G) offers 22.1 mA/cm² above the band gap of 1.71 eV, of which a film 500 nm thick on a mirror, with no reflection at its front, absorbs 7.2 by direct transitions. With only the radiative loss of a perfect absorber with that gap, a film's efficiency would be 9.1%."]}, "run_times": {"this_property": ["HSE06 single point with band energies, 2 runs (20 atoms, 36 k-points, bands at 7 k-points, spin-polarised): 15 to 18 min each on 16 vCPUs (Intel Xeon).", "PBEsol+U single point, 2 runs (20 atoms, 8 k-points, spin-polarised): 8 to 15 s each on 4 vCPUs (AMD EPYC).", "PBEsol+U search for the lowest filling of the orbitals (20 atoms, 8 k-points, spin-polarised, light settings): 2.4 min on 4 vCPUs (AMD EPYC).", "r²SCAN+U single point with independent-particle optics, 2 runs (20 atoms, 150 k-points, spin-polarised): 2.3 min (1 k-point for the optics, 80 empty bands) and 22 min (114 empty bands, k·p interpolation between the k-points) on 16 vCPUs (Intel Xeon).", "Together these used 16 vCPU-hours."]}}